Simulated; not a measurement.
{"formula": "CrSnO4", "space_group": "C2/m", "property": "band gap and magnetic moments under pressure", "method": {"name": "r²SCAN+U (U = 1 eV on Cr), from cells of slightly less and more volume with the shape and atoms relaxed, at 0 K", "program": "dft", "known_error": "In our tests of r²SCAN on nine mostly stiff crystals without moments, the gap's dE/d ln V was on average 1.0 eV from the measured one and its dE/dP 7 meV per GPa, though a soft crystal's error per GPa can be many times that, and those tests say nothing of a magnet's slopes."}, "notes": ["The slopes leave out spin–orbit coupling, which can change them.", "The remaining notes are on the crystal's structure and ground state.", "r²SCAN+U can choose the wrong magnetic order, or give one to a crystal that really has none.", "With a U, an order of the d orbitals can distort a crystal far more than it really does."], "structure": {"cell": {"a": 6.552, "b": 6.492, "c": 3.063, "beta": 91.56}, "sites": [["Cr", "2a", 0, 0, 0], ["Sn", "2d", 0, 0.5, 0.5], ["O", "4g", 0, 0.2942, 0], ["O", "4i", 0.1825, 0, 0.4882]], "relaxed_in": "r²SCAN+U (U = 1 eV on Cr)", "starting_structure": "a calculated one, made by putting other elements into a structure from the Materials Project or the Crystallography Open Database and relaxing it with the learned potential PET-OMat"}, "values": {"gap_slope_with_pressure_meV_per_GPa": 6.5, "gap_slope_with_log_volume_eV": -1.34, "least_direct_gap_slope_with_log_volume_eV": -1.22, "log_moment_slope_with_log_volume": 1.33, "hydrostatic_bulk_modulus_GPa": 207}, "ground_state": {"method": "r²SCAN+U", "program": "dft", "energy_above_hull_meV_per_atom": 80, "band_gap_eV": 0.33, "band_gap_with_spin_orbit_eV": 0.33, "magnetic_order": "ferromagnetic"}, "notes_on_the_results": {"notes": ["With 1% less and more volume (steps of 0.01 in ln V), and the shape and atoms relaxed, in the same magnetic order, the pressure changes by +2.13 and −2.01 GPa, which is a bulk modulus of 207 GPa. Each 1% of volume changes a by 0.44%, b by 0.39% and c by 0.17%, and the angles too.", "The r²SCAN+U gap changes by +13 meV when squeezed and by −13 meV when stretched, so dE/d ln V is −1.34 eV and dE/dP is 6.5 meV per GPa.", "The least direct gap changes by +12 meV when squeezed and by −12 meV when stretched, so its dE/d ln V is −1.22 eV and its dE/dP is 5.9 meV per GPa.", "The integral of the spin density's size, which is 0.42 μB per atom, changes by −1.28% when squeezed and by +1.37% when stretched, so d ln m/d ln V is 1.33. The net moment doesn't change.", "The remaining notes are on the crystal's structure and ground state.", "The crystal's relaxation began in space group Cmmm with 6 atoms in the primitive cell, and didn't keep that symmetry.", "Another structure of this formula, one from Alexandria in space group P2_1/c, lies 11 meV per atom below the crystal.", "In our tests on oxides of tetravalent or pentavalent Cr, so narrow a gap in r²SCAN with a U was typically a quarter of HSE06's. So it may be several times too narrow, though the only one that we could set against measurement was too wide."]}, "run_times": {"this_property": ["r²SCAN+U relaxation in a fixed cell, 7 runs (6 atoms, 576 k-points, spin-polarised): from 10 s (1 step) to 18 s (4 steps) on 16 vCPUs (AMD EPYC), summing to 1.7 min.", "r²SCAN+U single point with band energies, 3 runs (6 atoms, 576 k-points, spin-polarised): from 8 s to 12 s (both of those: bands at 126 k-points) on 16 vCPUs (AMD EPYC), summing to 31 s.", "Together these used 35 vCPU-minutes."]}}